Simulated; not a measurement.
{"formula": "MnSnOCl2", "space_group": "Cmcm", "property": "refractive index and optical absorption", "method": {"name": "r²SCAN+U+rVV10 by independent particles, moved to HSE06's gap, without excitons, local fields, phonons or spin–orbit coupling", "program": "dft", "known_error": "We have no test on magnets, and in our tests on 54 other crystals with direct gaps over 1.2 eV, it missed the refractive index measured below the gap by 3% on average."}, "notes": ["In a magnet one shift for all transitions is crude, and those within an ion's own shell, which colour many such crystals, are missing. Local fields would lower the index and the absorption most for light polarised perpendicular to its layers. In our tests on four layered semiconductors, that index less the one within the layers was 0.2 to 0.6 too high, so a large birefringence may be half the real one, and a small one many times too small or of the wrong sign.", "The onsets share the error of HSE06's gap. We have no test on such magnets, and in our tests on 44 magnetic insulators of 3d metals HSE06 missed the measured gap by 0.7 eV on average.", "The remaining notes are on the crystal's structure and ground state.", "In our tests on five chlorides and bromides, the gap in r²SCAN with a U was up to 1.5 eV too narrow.", "r²SCAN+U+rVV10 can choose the wrong magnetic order, or give one to a crystal that really has none."], "structure": {"cell": {"a": 3.485, "b": 13.85, "c": 8.502}, "sites": [["Mn", "4a", 0, 0, 0], ["Sn", "4c", 0, 0.336, 0.25], ["O", "4c", 0, 0.9335, 0.25], ["Cl", "8f", 0, 0.3774, 0.5649]], "relaxed_in": "r²SCAN+U+rVV10 (U = 1.7 eV on Mn)", "starting_structure": "a calculated one from the Alexandria database"}, "values": {"refractive_index_at_long_wavelengths": 2.11, "electronic_permittivity": 4.43, "refractive_index_at_589_nm": 2.19, "refractive_index_at_589_nm_by_polarisation": {"along a": 2.22, "along b": 2.11, "along c": 2.23}, "birefringence_at_long_wavelengths": 0.107, "birefringence_at_589_nm": 0.12, "abbe_number": 17, "onset_of_direct_absorption_at_1_per_μm_eV": 3.87, "onset_above_band_gap_eV": 0.22, "onset_of_direct_absorption_at_10_per_μm_eV": 4.0, "direct_absorption_at_589_nm_per_μm": 0, "efficiency_of_an_ideal_solar_cell_0.5_μm_thick_by_direct_absorption_percent": 0.1}, "ground_state": {"method": "r²SCAN+U+rVV10", "program": "dft", "energy_above_hull_meV_per_atom": 110, "magnetic_order": "antiferromagnetic"}, "notes_on_the_results": {"notes": ["Every transition is moved up by 0.53 eV, which makes the least direct gap 3.83 eV, as in HSE06. The band gap in HSE06 is 3.65 eV, and without phonons nothing is absorbed between the two.", "The transition across r²SCAN+U+rVV10's least direct gap is forbidden or nearly so: its Kane energy 2|p|²/m is under 0.01 eV. The first transition at that point whose mean Kane energy is 1 eV or more lies 0.05 eV higher.", "Some polarisation reaches 1 per μm at 3.85 eV, and at 4.03 eV all of them do, a spread of 0.18 eV. By axis, it is first reached at 3.91 eV along a, 3.85 eV along b and 4.03 eV along c.", "Up to 11 eV, the mean ε₂, smoothed by 0.1 eV, has peaks of 4.8 at 5.5 eV and 5.1 at 7.5 eV."]}, "run_times": {"this_property": ["HSE06 single point with band energies (20 atoms, 20 k-points, bands at 7 k-points, spin-polarised): 66 s on 16 vCPUs (Intel Xeon).", "r²SCAN+U+rVV10 single point with independent-particle optics (20 atoms, 120 k-points, 60-point k-mesh for the optics, 197 bands, k·p interpolation between the k-points, spin-polarised): 46 s on 16 vCPUs (AMD EPYC).", "r²SCAN+U+rVV10 single point with independent-particle optics (20 atoms, 120 k-points, 1 k-point for the optics, 57 empty bands, spin-polarised): 71 s on 16 vCPUs (Intel Xeon).", "Together these used 49 vCPU-minutes."]}}